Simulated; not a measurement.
{"material": "amorphous Sn₃₁In₃₀Ga₂₂W₁₇ oxide", "nominal_atomic_percent": {"Ga": 7.56, "In": 10.31, "O": 65.64, "Sn": 10.65, "W": 5.84}, "how_its_cells_were_made": "The learned potential PET-MAD-S 1.6 cooled 6 melts of about 102 atoms (starting temperature 3600 to 4100 K) at 79 to 89 K/ps, with its pressure corrected to DFT's, to 45% of their starting temperature, and then to 300 K in a few ps. VASP, in r²SCAN+rVV10 without spin, then relaxed each glass's atoms and volume at 0 K. Springs kept the hot anions from pairing. So fast a quench leaves more disorder than a real glass has, and the composition may really crystallise or unmix.", "cells": 6, "density": {"method": "The volume that VASP's r²SCAN+rVV10 gave after the learned potential's quench.", "known_error": "It was 4% from the measured density (root mean square) in 45 oxide glasses and dense films.", "g_per_cm3": 6.42}, "thermal_conductivity": {"method": "Calculated by the harmonic theory of Allen and Feldman, in r²SCAN+rVV10 without spin, by our plane-wave PAW DFT code. That relaxed each cell's atoms again at its volume, to 0.003 eV/Å, and found its force constants by perturbation theory, at 500 eV and Γ. They were interpolated to 4×4×4 wavevectors, with the long-ranged forces of the Born charges. A mode's diffusivity sums its couplings to the others by the heat flux, and we gave that sum's delta function a Gaussian's standard deviation of 1 to 1.1 meV, which is four spacings of the lower half of the modes. The modes have Bose–Einstein statistics, and the structure is frozen at every temperature. Anharmonicity, the long free paths of sound waves, any electrons' heat and a film's interfaces are left out.", "known_error": "It usually reads low, and it failed its check on films. For about 55 bulk oxide glasses at room temperature, it gave a median 0.8 of the measured value, and 0.65 to 1.1 for eight in ten. About a quarter of those were measured as diffusivities, which we multiplied by our own heat capacities. For 19 oxide and nitride films the median was 0.8 too, but that range was 0.5 to 1.6, and it predicted the changes between one laboratory's films no better than assuming none. In–Zn and In–Ga–Zn oxides read 0.45 to 0.75, and no oxide of Hf or Zr could be checked. Other temperatures are nearly unchecked, and the cold values can be much lower still, as Si₃N₄'s was at 100 K.", "numerical_tests": "In tests on three to fourteen oxide cells each, other k-points, a higher cutoff or HSE06 moved the value at 300 K by under 2%. Twice the atoms moved Al₂O₃'s by 2%, and SiO₂'s by −1 ± 8%. VASP's force constants, with our own sum, agreed within 3% in two cells.", "at_300_k_w_per_m_k": 0.688, "its_standard_error_over_the_cells": 0.01, "by_cell_at_300_k_w_per_m_k": {"1": 0.656, "2": 0.672, "3": 0.724, "4": 0.685, "5": 0.658, "6": 0.734}, "thermal_diffusivity_at_300_k_mm2_per_s": 0.292, "by_temperature_w_per_m_k": {"100 K": 0.388, "150 K": 0.508, "200 K": 0.59, "250 K": 0.647, "300 K": 0.688, "400 K": 0.74, "500 K": 0.769, "600 K": 0.786}}, "minimum_thermal_conductivity": {"method": "Cahill and Pohl's formula, for comparison, with the speeds of sound from Voigt's averages of VASP's r²SCAN+rVV10 elastic constants. For those a learned potential proposed how the ions follow a strain.", "known_error": "For about 75 oxides and nitrides, the value at 300 K was a median 1.0 times the measured one, and 0.7 to 1.6 for eight in ten. Such cells' Young's moduli average about a fifth under the measured ones, so the speeds are probably a tenth low.", "longitudinal_and_transverse_speeds_km_per_s": [4.59, 2.4], "at_300_k_w_per_m_k": 0.85, "at_high_temperature_w_per_m_k": 0.94}, "thermodynamics": {"method": "Our harmonic sums over the same r²SCAN+rVV10 modes of our DFT code, at constant volume.", "known_error": "They weren't checked against measurements. They leave out anharmonicity, expansion, the glass transition and the configurational entropy.", "heat_capacity_j_per_g_k": {"100 K": 0.162, "150 K": 0.236, "200 K": 0.293, "250 K": 0.336, "300 K": 0.368, "400 K": 0.409, "500 K": 0.434, "600 K": 0.449}, "vibrational_entropy_at_300_k_j_per_k_and_mole_of_atoms": 20.7, "zero_point_energy_mev_per_atom": 68.8}, "vibrations": {"method": "Our sums over the same harmonic r²SCAN+rVV10 modes and Allen–Feldman diffusivities of our DFT code, with the cells pooled. A participation ratio is 1 where all atoms share a mode's energy equally.", "known_error": "They weren't checked against measurements. In four cells of various glasses, VASP's wavenumbers agreed within about 5 cm⁻¹ (root mean square). So small a cell describes the lowest band poorly, and overstates a localised mode's participation ratio.", "columns": ["per cent of the modes", "their mean diffusivity in mm²/s", "per cent of the conductivity at 300 K", "their mean participation ratio at Γ", "per cent of the infrared intensity at Γ, by the Born charges of every cell"], "by_wavenumber_per_cm": {"0 to 100": [10.6, 0.506, 24.3, 0.26, 1.1], "100 to 200": [19.8, 0.364, 31.5, 0.35, 5.4], "200 to 300": [16.7, 0.256, 17.4, 0.38, 12.0], "300 to 400": [12.7, 0.201, 9.3, 0.29, 14.4], "400 to 500": [11.1, 0.194, 6.8, 0.23, 16.5], "500 to 600": [9.7, 0.196, 5.0, 0.19, 16.8], "600 to 700": [8.1, 0.2, 3.5, 0.15, 13.3], "700 to 800": [5.6, 0.147, 1.4, 0.11, 8.9], "800 to 900": [3.2, 0.145, 0.6, 0.07, 8.1], "900 to 1000": [2.1, 0.044, 0.1, 0.05, 3.2], "1000 to 1100": [0.3, 0.004, 0.0, 0.02, 0.3]}}, "dielectric_response": {"method": "Perturbation theory in r²SCAN+rVV10 by our DFT code, on a shifted 2×2×2 mesh, with the ions' part from the harmonic modes at Γ. One soft mode can dominate that part in a cell, so these are medians over every cell.", "known_error": "These weren't themselves checked against measurements. In 356 oxide cells both constants were a median 2% above those of a method in VASP, whose static constant erred by about 25% against measured oxides. That one was 1.6 to 1.8 times too high for five of nine films with much La or Zr, and only 0.4 to 0.6 of the four highest measured constants, those of Nb₂O₅, SrTa₂O₆, LaLuO₃ and a bismuth borate.", "electronic_dielectric_constant": 4.07, "static_dielectric_constant": 14.5, "mean_born_charges_e": {"Ga": 3.16, "In": 3.45, "O": -2.04, "Sn": 4.13, "W": 5.33}}, "run_times": ["r²SCAN+rVV10 relaxation, perturbation theory with a field and Allen–Feldman sums in our DFT code, 6 runs (99 to 102 atoms): 543 to 792 s each on 16 vCPUs (AMD EPYC)."]}